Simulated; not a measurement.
{"formula": "TlPb2PuCl8", "space_group": "P2/m", "property": "electric field gradients and quadrupole couplings", "method": {"name": "r²SCAN+U (U = 1 eV on Pu)", "program": "dft", "known_error": "In our tests on 74 crystals, none a known magnet or with a U, 83 quadrupole couplings lay typically 10% from the measured ones, but small ones can be far off, and in four salts with nearly degenerate d orbitals Fe's Mössbauer splittings were mostly 1.6 to 3 times too large."}, "notes": ["The gradients are for atoms at rest. Vzz is the tensor's principal value of largest size. A coupling is the size of eQVzz/h, for the isotope's tabulated quadrupole moment Q (Stone, IAEA, INDC(NDS)-0833, 2021). A site's number counts its element's sites in the structure's order.", "Spin–orbit coupling is left out, which can move the gradients at and beside Tl, Pb and Pu. In our tests it moved some heavy elements' by next to nothing, and Bi's in Bi₂Se₃ by over half.", "We haven't compared a gradient at Tl and Pb with measurement, so the known error doesn't cover it.", "The gradients are those of the magnetic state, whose order, uneven filling of the orbitals or slight distortion can give a site a gradient or an asymmetry that the structure's symmetry forbids. Where it makes a site's atoms differ, the largest is given. An NQR line leaves out the hyperfine field of that order, which would split it.", "The remaining notes are on the crystal's structure and ground state.", "Without spin–orbit coupling, the gap in r²SCAN+U of a compound of Pb, Bi or Po can be far wider than the real one, as it is in PbTe and Bi₂Te₃.", "With spin–orbit coupling a gap in r²SCAN+U is usually too narrow, so it needn't be nearer the real one than the gap without.", "r²SCAN+U can choose the wrong magnetic order, or give one to a crystal that really has none."], "caution": "The crystal's structure or ground state is in some doubt; see the notes after the results.", "structure": {"cell": {"a": 6.641, "b": 8.926, "c": 6.745, "beta": 90.76}, "sites": [["Tl", "1a", 0, 0, 0], ["Pb", "2l", 0.5, 0.2471, 0.5], ["Pu", "1b", 0, 0.5, 0], ["Cl", "2m", 0.2686, 0, 0.6236], ["Cl", "2n", 0.2437, 0.5, 0.6676], ["Cl", "4o", 0.2462, 0.282, 0.1487]], "relaxed_in": "r²SCAN+U (U = 1 eV on Pu)", "starting_structure": "a calculated one from the Alexandria database"}, "values": {"sites": {"Tl": {"Vzz_1e21_V_per_m2": 5.36, "asymmetry": 0.21}, "Pb": {"Vzz_1e21_V_per_m2": -10.3, "asymmetry": 0.67}, "Pu": {"Vzz_1e21_V_per_m2": null}, "Cl1": {"Vzz_1e21_V_per_m2": -6.61, "asymmetry": 0.72, "Vzz_axis": "at 85° to its shortest bond (to Pb)", "isotope": "35Cl", "quadrupole_coupling_size_MHz": 13.1, "highest_NQR_line_MHz": 7.07}, "Cl2": {"Vzz_1e21_V_per_m2": -6.03, "asymmetry": 0.44, "Vzz_axis": "at 80° to its shortest bond (to Pu)", "isotope": "35Cl", "quadrupole_coupling_size_MHz": 11.9, "highest_NQR_line_MHz": 6.15}, "Cl3": {"Vzz_1e21_V_per_m2": 6.29, "asymmetry": 0.69, "Vzz_axis": "at 27° to its shortest bond (to Pu)", "isotope": "35Cl", "quadrupole_coupling_size_MHz": 12.4, "highest_NQR_line_MHz": 6.68}}}, "ground_state": {"method": "r²SCAN+U", "program": "dft", "energy_above_hull_meV_per_atom": 58, "magnetic_order": "ferromagnetic", "kind_of_order_is_decided_in_this_method": false}, "notes_on_the_results": {"notes": ["In 10²¹ V/m², Vzz comes out as +13.7 (asymmetry 0.57) at Pu. That isn't given as a value, since the f shell may be partly filled, and this calculation can't be relied on for which of its orbitals are filled.", "By Löwdin's projections, Cl1's p orbital along the axis of Vzz holds 1.93 electrons, and the two across it 1.77 each on average; Cl2's p orbital along the axis of Vzz holds 1.89 electrons, and the two across it 1.79 each on average; Cl3's p orbital along the axis of Vzz holds 1.73 electrons, and the two across it 1.85 each on average. These counts move charge from anions to cations, so they compare only between sites with like neighbours, and to about 0.03 electron. In our tests an imbalance of under 0.2 electron followed the gradient poorly.", "The remaining notes are on the crystal's structure and ground state.", "The ground state's moments on plutonium are the spins alone, without the orbital moments that spin–orbit coupling brings. The real moments on plutonium, and their order, may be quite different, or they may vanish.", "The magnetic order is undecided, since the lowest states are too close to rank with confidence.", "The electrons with a U may settle in several states, and this is the lowest that a search found in this cell."]}, "run_times": {"this_property": ["r²SCAN+U single point with electric field gradients (12 atoms, 96 k-points, spin-polarised): 48 s on 16 vCPUs (Intel Xeon).", "r²SCAN+U single point (12 atoms, 96 k-points, spin-polarised): 65 s on 16 vCPUs (Intel Xeon).", "Together these used 30 vCPU-minutes."]}}